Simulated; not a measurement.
{"series": "The residual resistivity of amorphous Ru–Si–N with Ru:Si about 2:3", "what_changes": "the share of N", "about": "These values are gathered from the members' own records, and the series may have further members that aren't given here. A pair of members is compared in the methods that have both. The methods disagree on it if two put it in opposite orders, each by more than any stated margin, and it's otherwise too close to tell if one is within that margin. Signs are counted likewise. A percentage is null where the mean size is within the margin. Agreement between methods doesn't show that they're right.", "quantities": [{"quantity": "the residual resistivity, in µΩ·cm", "methods_and_checks": ["The Kubo–Greenwood formula on plane-wave DFT in VASP, with our own extrapolation from an added scattering rate η to none, in three glasses of about 140 atoms that a learned potential quenched, with their atoms at rest after relaxations by a learned potential and then PBEsol. The cells' scatter leaves a value unsure by several per cent or more, in all the methods alike, so close members' order is unsure. We haven't tested the size of the glass's cell, or the speed of its quench. This method missed its lab check on glasses. r²SCAN (or PBEsol, for one with moments) was off by a factor of 1.5 on average, where our limit for passing is 1.35, against the measured resistivities of 14 amorphous alloys of transition metals with Si, Al or N. It was too low for 12 of them, and sevenfold too low for the richest in Si. It also put two of Ti with Si in the wrong order, among three pairs that differ only in composition. All were of two elements, only one had N, and none had Cu, Ru, Rh, Ir, B, C, O or two transition metals."], "members": [{"member": "10.0 at.% N", "note": "Above about 300 µΩ·cm, localisation and the functionals' too small gaps matter, so the true value may be far higher. In our lab check, glasses with 65% of Si or more came out too low, by up to sevenfold. Its Si atoms have on average 0.6 N within 2.2 Å. So fast a quench keeps much of the melt's chemical order, and a real film may have more such bonds, and another resistivity.", "r²SCAN": 762.0, "PBEsol": 673.0, "LDA": 663.0}, {"member": "25.0 at.% N", "note": "Above about 300 µΩ·cm, localisation and the functionals' too small gaps matter, so the true value may be far higher. In our lab check, glasses with 65% of Si or more came out too low, by up to sevenfold. Its Si atoms have on average 1.5 N within 2.2 Å. So fast a quench keeps much of the melt's chemical order, and a real film may have more such bonds, and another resistivity.", "r²SCAN": 781.0, "PBEsol": 692.0, "LDA": 684.0}], "agreement": {"margin": 10.0, "all methods": {"on_each_member's_sign": {"agree": 2, "disagree": 0}, "on_each_pair's_order": {"agree": 1, "disagree": 0}}, "PBEsol against r²SCAN": {"on_each_member's_sign": {"agree": 2, "disagree": 0}, "on_each_pair's_order": {"agree": 1, "disagree": 0}, "mean_difference": -89.0, "mean_absolute_difference_as_percent_of_the_mean_size": 11.5, "mean_absolute_difference_in_changes_between_members_as_percent_of_their_mean_size": 0.0}, "LDA against r²SCAN": {"on_each_member's_sign": {"agree": 2, "disagree": 0}, "on_each_pair's_order": {"agree": 1, "disagree": 0}, "mean_difference": -98.0, "mean_absolute_difference_as_percent_of_the_mean_size": 12.7, "mean_absolute_difference_in_changes_between_members_as_percent_of_their_mean_size": 10.5}}}]}